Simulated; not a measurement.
{"formula": "SrCu4Sn", "space_group": "F-43m", "property": "Bader charges", "method": {"name": "r²SCAN, with Bader's analysis of the density", "program": "our DFT code", "known_error": "In our tests on over 100 crystals, our DFT code's and VASP's mean charges of an element differed by 0.01 e in the median, and by about 0.3 e at most, in perchlorates, where our DFT code's match a calculation with all the electrons."}, "notes": ["A Bader charge is not an oxidation state: in a salt it's usually smaller, and in an alloy it also counts how the atoms share the space.", "Our own script averages the atoms' charges, and gives any maximum of the density on a bond between two like atoms of a non-metal or metalloid to those atoms.", "The values leave out spin–orbit coupling.", "The remaining notes are on the crystal's structure and ground state.", "In an intermetallic compound, boride, carbide or silicide of a transition metal, the gap in r²SCAN can be too wide as well as too narrow."], "values": {"mean_charges_e": {"Sr": 1.25, "Cu": -0.23, "Sn": -0.31}, "mean_basin_volumes_Å3": {"Sr": 15.9, "Cu": 14.8, "Sn": 24.3}}, "structure": {"cell": {"a": 7.355}, "sites": [["Sr", "4a", 0, 0, 0], ["Cu", "16e", 0.6244, 0.6244, 0.6244], ["Sn", "4c", 0.25, 0.25, 0.25]], "relaxed_in": "r²SCAN", "starting_structure": "a calculated one from the Alexandria database"}, "ground_state": {"method": "r²SCAN", "program": "our DFT code", "energy_above_hull_meV_per_atom": 172, "magnetic_order": "none"}, "run_times": {"this_property": ["Our DFT code, r²SCAN single point with Bader charges (6 atoms, 7×7×7 k-mesh): 15 s on 4 vCPUs (Intel Xeon)."]}}